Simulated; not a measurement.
{"formula": "Ti2MoTc3", "space_group": "P4/mmm", "property": "optical response and colour of a metal", "method": {"name": "r²SCAN", "program": "dft", "known_error": "In our tests on 21 metals, its reflectance near 633 nm missed the measured one by 4 percentage points in the median, but by 19 to 28 in copper, TiN and AuAl₂, and in an earlier test by 38 in VN."}, "notes": ["The spectrum is that of independent particles, without local fields or spin–orbit coupling. The free electrons' damping isn't calculated, but taken as 0.1 eV. The transitions between bands are smeared by 0.1 eV, and their lifetimes, which would smooth peaks and dips, are left out.", "A reflectance is a flat surface's at normal incidence, and the colour is that of its mirror reflection in daylight. They and ε are means over polarisations. The film is free-standing and has that mean ε, and the sunlight is AM1.5G. The sphere is far smaller than the wavelength, and a value for a range is a mean over photon energy. The dip is the lowest clear local minimum from 390 to 750 nm, and its place is only rough.", "The lowest plasmon is taken as the first energy at which ε₁ rises through zero with an ε₂ under 2, or under 5 if that zero is sharp. The strongest peak of energy loss can lie far higher. Over 8 eV ε₁ often grazes zero, so the plasmon can be many eV wide, and another zero could have counted. Its energy hasn't been tested against measurement."], "structure": {"cell": {"a": 3.094, "c": 9.302}, "sites": [["Ti", "2g", 0, 0, 0.337], ["Mo", "1a", 0, 0, 0], ["Tc", "1d", 0.5, 0.5, 0.5], ["Tc", "2h", 0.5, 0.5, 0.1642]], "relaxed_in": "r²SCAN", "starting_structure": "a calculated one from the Open Quantum Materials Database"}, "values": {"unscreened_plasma_energy_of_free_electrons_eV": 5.58, "least_unscreened_plasma_energy_over_polarisations_eV": 5.13, "polarisation_of_plasmon_and_onset": "across c", "lowest_plasmon_eV": 11.05, "interband_onset_eV": null, "reflectance_percent": {"450 nm": 57, "550 nm": 57, "633 nm": 63, "650 nm": 64}, "permittivity_at_633_nm": {"ε1": -2.5, "ε2": 33}, "dip_in_reflectance": {"wavelength_nm": 490, "reflectance_percent": 56}, "interband_ε2": {"0.5 eV": 35, "0.75 eV": 33, "1 eV": 34, "1.25 eV": 32, "1.5 eV": 47, "2 eV": 31, "3 eV": 32, "5 eV": 16}, "plasmonic_quality_−ε1/ε2_at_633_nm": 0.07, "colour_CIELAB": {"L*": 81, "a*": 4, "b*": 1, "C*": 4}, "sunlight_absorbed_by_an_opaque_piece_percent": 37, "daylight_through_a_10_nm_film_percent": 15, "width_of_hyperbolic_range_eV": 0.0, "absorption_of_a_small_sphere_in_water_um2_per_um3": {"400 to 700 nm": 8.1, "700 to 1350 nm": 3.0}, "mean_interband_ε2_from_800_to_2500_nm": 35}, "ground_state": {"method": "r²SCAN", "program": "dft", "energy_above_hull_meV_per_atom": 20, "magnetic_order": "none"}, "notes_on_the_results": {"notes": ["The free electrons' plasma energy is 5.58 eV (5.8 across c and 5.1 along c). The plasmon is given for light polarised across c, where the crystal conducts best. That polarisation's ε₁ first rises through zero at 0.97 eV, but with an ε₂ of 41 that is too damped to count as a plasmon. The lowest zero that is sharp, or has little loss, is the plasmon at 11.05 eV.", "Up to 8 eV, the mean ε₂ of the transitions between bands has local peaks of 53 at 1.6 eV and 33 at 3.2 eV. For light polarised across c, the ε₂ of the transitions between bands is already over 1 at 0.3 eV, the lowest energy that is looked at, so no onset is given. A clear window, in which it stays under 1 just above the plasmon, is looked for only where the plasmon lies under 5 eV.", "The absorption of a small sphere of it in water has no strong, clear peak between 0.5 and 5 eV, but rises to 27 μm² per μm³ by 5 eV. The sphere's plasmon needs ε₁ near −3.5 and a small ε₂.", "From 0.91 eV to 0.96 eV, ε₁ is negative for one polarisation and positive for another. But to count as hyperbolic it has to be larger in size than ε₂ in both, and no such range is 0.05 eV wide. Within that stretch it comes nearest at 0.92 eV, where ε is −2.6 + 41i across c and 1.7 + 27i along c.", "The remaining notes are on the crystal's structure and ground state.", "The crystal lies 20 meV per atom above another structure of this formula, one built by analogy with a form of Ti₂ReTc₃, in space group Cmmm."]}, "run_times": {"this_property": ["r²SCAN single point with independent-particle optics (6 atoms, 726 k-points, 363-point k-mesh for the optics, 101 bands, k·p interpolation between the k-points): 72 s on 4 vCPUs (Intel Xeon)."]}}